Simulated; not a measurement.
{"formula": "CdZn4Se5", "space_group": "R3m", "property": "point defect", "of": {"defect": "Zn on Cd's site"}, "method": {"name": "r²SCAN supercell at one k-point, searched from several starting structures in PBEsol, corrected for its size, and set against HSE06's band edges", "program": "VASP 6.6.1, with our DFT code for the band edges and the permittivity, and pydefect 0.10.1 for the correction"}, "notes": ["Charges from +2 to −2 were calculated, in a supercell of 70 atoms whose images lie 10.7 Å apart. There, at one mean-value k-point, away from Γ, VASP relaxed 16 defect structures with PBEsol, and then, with r²SCAN, the best at each charge that the defect held. A relaxation stops, often at its first step in the second functional, once it is predicted to gain under 4 meV more in the first or 8 meV in the second, and that gain is counted. One that runs out of steps may have up to 50 meV left. The size correction (after Kumagai and Oba) uses a static permittivity of 9.6 to 9.8 by axis.", "The remaining notes are on the crystal's structure and ground state.", "The gap in r²SCAN is typically 20 to 30% too narrow, by our tests."], "caution": "Some of these results are doubtful; see the notes after them.", "structure": {"cell": {"a": 4.061, "c": 50.14}, "sites": [["Cd", "3a", 0, 0, 0], ["Zn", "3a", 0, 0, 0.1979], ["Zn", "3a", 0, 0, 0.4018], ["Zn", "3a", 0, 0, 0.5958], ["Zn", "3a", 0, 0, 0.7998], ["Se", "3a", 0, 0, 0.0526], ["Se", "3a", 0, 0, 0.2468], ["Se", "3a", 0, 0, 0.4507], ["Se", "3a", 0, 0, 0.6445], ["Se", "3a", 0, 0, 0.8487]], "relaxed_in": "r²SCAN", "starting_structure": "a calculated one from the Alexandria database"}, "values": {"host_band_gap_eV": 1.91, "stable_charges": [0], "transition_levels": [], "formation_energy_with_fermi_level_at_valence_band_top_eV": {"+1": 0.11, "0": -0.2}, "formation_energy_with_fermi_level_in_mid_gap_eV": -0.2, "growth_for_these_energies": {"favours_the_defect": "most", "chemical_potentials_from_elements_at_0_K_eV": {"Zn": -0.17, "Cd": 0.0}, "in_equilibrium_with": ["the phases into which the crystal would decompose, in its place", "solid CdSe from the Materials Project", "solid ZnSe from the Materials Project"]}}, "ground_state": {"method": "r²SCAN", "program": "our DFT code", "energy_above_hull_meV_per_atom": 17, "magnetic_order": "none"}, "notes_on_the_results": {"notes": ["Its formation energy is below zero at every Fermi level, so either the crystal takes up this defect in bulk, or a competing phase that would limit it isn't listed.", "Aligned by the mean electrostatic potential, HSE06's valence-band top lies 0.30 eV below r²SCAN's, and its conduction-band bottom 0.22 eV above r²SCAN's, whose gap is 1.39 eV with the supercell's settings. Unless it is said below, a deep level stays put while those edges move, so its depth changes by that edge's shift.", "The defect is neutral at every Fermi level, with no level in the gap. No positive state was found to be stable in the gap (though the crossing (+1/0) lies only 0.31 eV inside the valence band).", "At a charge of 0, it has 4 Se at 2.43 to 2.52 Å, where Cd had 4 Se at 2.59 to 2.64 Å.", "These energies put the crystal 17 meV per atom above its competing phases of other formulas, which is within the functional's error, so it is taken as level with them, which narrows the chemical potentials' range or fixes them.", "With the Fermi level at the valence-band top, the formation energy is 1.26 eV at a charge of +2. By these runs that charge is never stable, and in a larger cell the defect may not keep it.", "At a charge of +1, where it isn't stable, the last carriers may be the band's own, which only so small a cell holds near the defect. An electron that might trap itself beside it wasn't sought. Only the nearest neighbours are listed, so longer bonds may be left out.", "The remaining notes are on the crystal's structure and ground state.", "Another structure of this formula, one from the Materials Project in space group I-4m2, lies 8 meV per atom below the crystal."], "on_the_method": {"known_error": "This sort of defect wasn't checked systematically, but donors' levels deeper than 0.1 eV were 0.4 eV from measured ones on average, and anion vacancies' 0.6 eV; formation energies were 0.5 eV off for Schottky and Frenkel pairs, nearly all in halides, and a like calculation of neutral oxygen vacancies was 0.8 eV off."}}, "run_times": {"this_property": ["Our DFT code, r²SCAN single point (10 atoms, 49 k-points): 9 s on 4 vCPUs (AMD EPYC).", "Our DFT code, HSE06 single point (10 atoms, 100 k-points): 84 s on 16 vCPUs (AMD EPYC).", "Our DFT code, r²SCAN single point with band energies (10 atoms, 100 k-points, bands at 4 k-points): 11 s on 4 vCPUs (AMD EPYC).", "Our DFT code, r²SCAN DFPT Γ-point phonons, permittivity and Born charges with their ground state (10 atoms, 121 k-points, further k-points of its own for the field's response): 79 s on 16 vCPUs (AMD EPYC).", "pydefect, finite-size charge corrections, 17 runs: 2 to 3 s each on 4 vCPUs (AMD EPYC), summing to 38 s.", "Its runs, timed or not, include those on the perfect crystal, and any on an element, but not those behind its hull of competing phases."]}}